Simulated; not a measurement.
{"formula": "C9H4Ag2N2O3", "space_group": "C2/c", "property": "effective masses", "method": {"name": "r²SCAN+rVV10 without spin–orbit coupling or phonons, as the bare bands' conductivity masses, averaged over each edge's carriers at 300 K", "program": "The DFT code and BoltzTraP2 26.3.1", "known_error": "In our tests against HSE06 with spin–orbit coupling, r²SCAN's mean masses were 8% off for the electrons of 12 semiconductors and 13% off for the holes of nine, which were mostly too light."}, "notes": ["A carrier's mass is the harmonic mean over directions.", "The distance to the next band is the least at one k-point, among the states within 0.1 eV of the edge.", "Values are capped at 50 mₑ. A heavier mass is only rough, and the interpolation's noise can make it far too light.", "Coordinates of k are in the reciprocal axes of the conventional cell.", "The remaining notes are on the crystal's structure and ground state.", "r²SCAN+rVV10 puts Cu's and Ag's filled d levels too high, so such a compound's gap is typically 0.6 to 1.1 eV too narrow, and can close."], "caution": "The crystal's structure or ground state is in some doubt; see the notes after the results.", "structure": {"cell": {"a": 13.42, "b": 22.439, "c": 7.23, "beta": 112.33}, "sites": [["Ag", "4a", 0, 0, 0], ["Ag", "4e", 0, 0.1034, 0.25], ["Ag", "8f", 0.1731, 0.0378, 0.8471], ["C", "8f", 0.0251, 0.3793, 0.5117], ["C", "8f", 0.0368, 0.318, 0.5484], ["C", "8f", 0.0718, 0.4083, 0.0051], ["C", "8f", 0.109, 0.4137, 0.4988], ["C", "8f", 0.1352, 0.2916, 0.5782], ["C", "8f", 0.1392, 0.047, 0.5171], ["C", "8f", 0.2079, 0.079, 0.4893], ["C", "8f", 0.2072, 0.3864, 0.5262], ["C", "8f", 0.2199, 0.325, 0.5687], ["O", "8f", 0.0448, 0.1878, 0.077], ["O", "8f", 0.1148, 0.1054, 0.0288], ["O", "8f", 0.1244, 0.1854, 0.865], ["N", "8f", 0.0947, 0.1608, 0.9867], ["N", "8f", 0.1484, 0.4333, 0.0109], ["H", "8f", 0.0291, 0.2913, 0.9452], ["H", "8f", 0.099, 0.4611, 0.4702], ["H", "8f", 0.1448, 0.2445, 0.6128], ["H", "8f", 0.2025, 0.1953, 0.4028]], "relaxed_in": "r²SCAN+rVV10", "starting_structure": "a measured one from the Crystallography Open Database"}, "values": {"electron_mass_mₑ": 1.1, "electron_masses_by_direction_mₑ": {"at 8° from [10−1]": 0.56, "at 27° from [101]": 0.95, "along b": "over 50"}, "electron_mass_within_layers_mₑ": 0.7, "electron_density_of_states_mass_mₑ": 1.8, "effective_density_of_conduction_states_at_300_K_per_cm3": 6.3e+19, "conduction_bottom_at": "zone-boundary point k = (0, 1, 0)", "distance_to_the_next_conduction_band_eV": 0.59, "hole_mass_mₑ": 3.0, "hole_masses_by_direction_mₑ": {"at 2° from c": 1.2, "at 2° from the normal to the bc plane": 7.8, "along b": 24}, "hole_mass_within_layers_mₑ": 2.1, "hole_density_of_states_mass_mₑ": 2.9, "effective_density_of_valence_states_at_300_K_per_cm3": 1.2e+20, "valence_top_at": "Γ", "distance_to_the_next_valence_band_eV": 0.2}, "ground_state": {"method": "r²SCAN+rVV10", "program": "dft", "energy_above_hull_meV_per_atom": 589, "magnetic_order": "none"}, "notes_on_the_results": {"notes": ["The conduction band comes within 0.02 eV of its bottom at Γ too.", "Electrons, whose edge lies at the zone-boundary point k = (0, 1, 0): 0.56 mₑ at 8° from [10−1], 0.95 at 27° from [101] and 1000 along b, with a harmonic mean of 1.05. Within the layers the mass runs from 0.56 mₑ at 8° from [10−1] to 0.95 at 27° from [101], with a harmonic mean of 0.70. Their band comes within 0.02 eV of that edge at Γ, where the gap counts as direct. Their density-of-states mass, with all bands and valleys, is 1.85 mₑ. At the edge's own wavevector, the next band lies 0.78 eV higher. Among the states within 0.1 eV of the edge, that vertical distance falls to about 0.59 eV.", "The remaining notes are on the crystal's structure and ground state.", "The crystal's relaxation moved far from the starting structure."]}, "run_times": {"this_property": ["r²SCAN+rVV10 single point with band energies, 5 runs (80 atoms, 12 k-points): from 18 s (bands at 20 k-points) to 4.7 min (bands at 320 k-points) on 16 vCPUs, summing to 11 min.", "BoltzTraP2, band interpolation and Boltzmann transport (80 atoms, 7 bands, 380 irreducible k-points): 3 s on 4 vCPUs (Intel Xeon).", "Together these used 2.9 vCPU-hours."]}}